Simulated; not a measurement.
{"formula": "Au7ZnIn2Sb2", "space_group": "I4/mmm", "property": "Mössbauer parameters", "of": {"nucleus": "121Sb"}, "method": {"name": "r²SCAN", "program": "dft", "known_error": "In our tests its isomer shifts missed 16 measured ones by 0.5 mm/s on average, and its quadrupole couplings missed 83 measured ones of various elements, three of them Sb's, by 10% in the median."}, "notes": ["The parameters are for atoms at rest. Velocities are for the γ ray of 37.13 keV. The coupling is eQVzz, for the ground level's tabulated quadrupole moment Q of −543 mb (Stone, IAEA, INDC(NDS)-0833, 2021).", "The isomer shift is against InSb, from the density at the nucleus by a straight line that is fitted to the measured shifts of 16 sites. In our tests that line put InSb itself at +0.47 mm/s, and not at zero. How well it ranks similar crystals hasn't been tested.", "Spin–orbit coupling is left out, which can move the gradients at and beside Au, In and Sb. In our tests it moved some heavy elements' by next to nothing, and Bi's in Bi₂Se₃ by over half."], "caution": "Some of these results are doubtful; see the notes after them.", "structure": {"cell": {"a": 3.995, "c": 33.272}, "sites": [["Au", "2a", 0, 0, 0], ["Au", "4e", 0, 0, 0.2035], ["Au", "8g", 0, 0.5, 0.0635], ["Zn", "2b", 0, 0, 0.5], ["In", "4e", 0, 0, 0.1234], ["Sb", "4e", 0, 0, 0.2862]], "relaxed_in": "r²SCAN", "starting_structure": "a calculated one from the Alexandria database"}, "values": {"sites": {"Sb": {"isomer_shift_mm_per_s": -2.45, "quadrupole_coupling_mm_per_s": 0.98}}}, "ground_state": {"method": "r²SCAN", "program": "dft", "energy_above_hull_meV_per_atom": 76, "magnetic_order": "none"}, "notes_on_the_results": {"notes": ["At Sb, a coarser mesh of k-points changes the quadrupole coupling by 0.29 mm/s.", "So its gradient, in 10²¹ V/m², isn't given as a value: Vzz = −2.25 along c (towards a neighbouring Au) and η = 0.", "By Löwdin's projections, Sb's valence shell holds 1.86 s and 3.31 p electrons, of which the p orbital along the axis of Vzz holds 1.09 electrons, and the two across it 1.11 each on average. These counts move charge from anions to cations, so they compare only between sites with like neighbours, and to about 0.03 electron. In our tests an imbalance of under 0.2 electron followed the gradient poorly. In a few test crystals an s electron was worth about −19 mm/s of shift, and a p electron +1."]}, "run_times": {"this_property": ["r²SCAN single point with electric field gradients (12 atoms, 784 k-points): 29 s on 16 vCPUs (Intel Xeon).", "r²SCAN single point with electric field gradients (12 atoms, 324 k-points): 57 s on 4 vCPUs (Intel Xeon).", "r²SCAN single point (12 atoms, 324 k-points): 75 s on 4 vCPUs (Intel Xeon).", "Together these used 17 vCPU-minutes."]}}